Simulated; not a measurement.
{"formula": "Ba4Ta2O9", "space_group": "P6_3/m", "property": "point defect", "of": {"defect": "W on Ta's site"}, "method": {"name": "DD-RSH-CAM supercell at one k-point, with the atoms held where r²SCAN left them after a search in PBEsol, and corrected for its size", "program": "VASP 6.6.1, with our DFT code for the band gap and the permittivities, and pydefect 0.10.1 for the correction", "known_error": "Seventeen donors' levels were 0.19 eV from measured ones on average, but the six deeper than 0.1 eV were 0.4 off and the worst 1.7."}, "notes": ["Charges from +1 to −3 were calculated, in a supercell of 90 atoms whose images lie 10.6 Å apart. There, at one mean-value k-point, away from Γ, VASP relaxed 19 defect structures with PBEsol, and then, with r²SCAN, the best at each charge that the defect held. A relaxation stops, often at its first step in the second functional, once it is predicted to gain under 4 meV more in the first or 8 meV in the second, and that gain is counted. One that runs out of steps may have up to 50 meV left. The size correction (after Kumagai and Oba) uses a static permittivity of 13.6 to 18.7 by axis.", "Where W has a partly filled d or f shell, its levels are less sure, since its structures and spins come from semilocal functionals, and a hybrid too can misplace such a shell.", "Each charge's spin was chosen at a k-point that splits degenerate levels, and in PBEsol unless another came close there, so a higher one may be the true one. Only the nearest neighbours are listed, so longer bonds may be left out.", "Spin–orbit coupling is left out, though it is strong in the 5d shell of W, so any level or spin that involves that shell is less sure.", "The remaining notes are on the crystal's structure and ground state.", "In a wide-gap oxide of Ti, V, Nb, Ta, Mo or W, the gap in r²SCAN is typically 0 to 15% below the measured edge of absorption, by our tests."], "caution": "Some of these results are doubtful; see the notes after them.", "values": {"host_band_gap_eV": 7.13, "stable_charges": null, "transition_levels": [{"charges": "+1/0", "above_valence_band_eV": 5.06, "below_conduction_band_eV": 2.07}, {"charges": "0/-1", "above_valence_band_eV": 5.87, "below_conduction_band_eV": 1.26}, {"charges": "-1/-3", "above_valence_band_eV": null, "below_conduction_band_eV": null}]}, "structure": {"cell": {"a": 6.095, "c": 16.528}, "sites": [["Ba", "2a", 0, 0, 0.25], ["Ba", "2b", 0, 0, 0], ["Ba", "4f", "1/3", "2/3", 0.1336], ["Ta", "4f", "1/3", "2/3", 0.6596], ["O", "6h", 0.4738, 0.046, 0.25], ["O", "12i", 0.1089, 0.3562, 0.6084]], "relaxed_in": "r²SCAN", "starting_structure": "a calculated one from the Materials Project"}, "ground_state": {"method": "r²SCAN", "program": "our DFT code", "energy_above_hull_meV_per_atom": 0, "magnetic_order": "none"}, "notes_on_the_results": {"notes": ["VASP then ran DD-RSH-CAM on five of the defect's structures and on the perfect cell, with the atoms held. Those are the states that were stable in r²SCAN or might become so, with any other spin that lay lowest in PBEsol but that neither of the two could hold, and the hybrid hasn't tested any other charge. The valence-band top is the perfect cell's highest level, moved by r²SCAN's step from its k-point to the true top, and the gap of 7.1 eV is DD-RSH-CAM's by our DFT code. These values leave out spin–orbit coupling, which hardly changes the ground state's gap. DD-RSH-CAM's share of exact exchange falls from 100% at short range to 28% at long range, which is the inverse of the crystal's electronic permittivity, and is half way between at 0.4 Å. Where a band edge is made of d levels whose shell isn't full, DD-RSH-CAM's gap can be far too wide: by 1 to 3 eV in the monoxides from MnO to NiO (Liu et al., 2020, J. Phys.: Condens. Matter 32, 015502). In our tests it is 0.7 eV too wide in TiO₂, whose shell is empty, and in LiCoO₂, whose cobalt has no moment, it is 6.5 eV where HSE06 gives 4.2.", "The study in r²SCAN has these doubts. At a charge of −3, but for the move of the conduction-band bottom to HSE06's, electrons are bound hardly more deeply than in the perfect crystal, if at all, and may lie on the host. So that charge isn't counted. Whether a charge more negative than −1 is stable isn't known, since that turns on an energy that this method can't give. The hybrid ran only on its structures, so a level beside a charge of −3 isn't settled here either.", "As the Fermi level rises through the gap, the defect's charge seems to go from +1 to 0, then −1, then −3. (+1/0) lies 5.06 eV above the valence-band top and 2.07 eV below the conduction-band bottom. (0/−1) lies 5.87 eV above the valence-band top and 1.26 eV below the conduction-band bottom. (−1/−3) isn't settled, and came out 6.28 eV above the valence-band top and 0.85 eV below the conduction-band bottom. It takes more than one electron at once (negative U), and there the charge −2 lies 0.12 eV higher.", "Counting from the valence-band top, the study from r²SCAN's energies, in HSE06's gap of 5.6 eV, has (+1/0) at 4.08 eV; (0/−1) at 4.57 eV; (−1/−3) at 5.10 eV. That puts (+1/0) 1.51 eV, (0/−1) 1.02 eV and (−1/−3) 0.49 eV below HSE06's conduction-band bottom. Not all of that study's levels are settled.", "At a charge of +1, it has 6 O at 1.82 to 2.08 Å, where Ta had 6 O at 1.89 to 2.15 Å. At a charge of 0, with one unpaired electron and 76% of the atoms' spin on one W, it has 6 O at 1.87 to 2.12 Å, where Ta had 6 O at 1.89 to 2.15 Å. At a charge of −1, it has 6 O at 1.91 to 2.13 Å, where Ta had 6 O at 1.89 to 2.15 Å. At a charge of −3, with two unpaired electrons and 48% of the atoms' spin on one W, it has 6 O at 1.95 to 2.19 Å, where Ta had 6 O at 1.89 to 2.15 Å.", "At a charge of −2, DD-RSH-CAM leaves a force of 1.1 eV/Å, net of any in the perfect cell, on an atom of a localised state that misses being stable by 0.12 eV, so that state might gain up to some tenths of an eV by relaxing.", "The remaining notes are on the crystal's structure and ground state.", "The crystal's relaxation began in space group P2_1/c with 60 atoms in the primitive cell, and ended within 0.03 Å of the higher symmetry of space group P6_3/m."]}, "run_times": {"this_property": ["Our DFT code, r²SCAN DFPT permittivity and Born charges with their ground state (30 atoms, 32 k-points, further k-points of its own for the field's response): 20 s on 16 vCPUs (AMD EPYC).", "Our DFT code, RPA@r²SCAN dielectric matrix at one q-point with its ground state (30 atoms, 4 k-points, 2,218 empty bands, 100 eV screening cutoff): 2.2 min on 16 vCPUs (AMD EPYC).", "Our DFT code, DD-RSH-CAM single point (30 atoms, 18 k-points): 2.3 min on 16 vCPUs (AMD EPYC).", "Our DFT code, DD-RSH-CAM's screened stand-in single point with band energies (30 atoms, 18 k-points, bands at 1 k-point): 3.5 min on 16 vCPUs (Intel Xeon).", "Our DFT code, HSE06 single point with band energies (30 atoms, 18 k-points, bands at 1 k-point): 2.2 min on 16 vCPUs (AMD EPYC).", "Our DFT code, r²SCAN single point with band energies (30 atoms, 50 k-points, bands at 4 k-points): 20 s on 4 vCPUs (AMD EPYC).", "Our DFT code, r²SCAN DFPT Γ-point phonons, permittivity and Born charges with their ground state (30 atoms, 32 k-points, further k-points of its own for the field's response): 2.1 min on 16 vCPUs (AMD EPYC).", "pydefect, finite-size charge corrections, 24 runs: 2 to 3 s each on 4 vCPUs (AMD EPYC), summing to 66 s.", "Its runs, timed or not, include those on the perfect crystal, and the semilocal search for the defect's structures."]}}